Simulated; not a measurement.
{"formula": "NaIrCl4", "space_group": "C2/m", "property": "electric field gradients and quadrupole couplings", "method": {"name": "r²SCAN+rVV10", "program": "dft", "known_error": "These runs use's own PAW data, which differ from the ground state's."}, "notes": ["The gradients are for atoms at rest. Vzz is the tensor's principal value of largest size. A coupling is the size of eQVzz/h, for the isotope's tabulated quadrupole moment Q (Stone, IAEA, INDC(NDS)-0833, 2021). A site's number counts its element's sites in the structure's order.", "Spin–orbit coupling is left out, which can move the gradients at and beside Ir. In our tests it moved some heavy elements' by next to nothing, and Bi's in Bi₂Se₃ by over half.", "The remaining notes are on the crystal's structure and ground state.", "In our tests on compounds of Rh, Ir, Pd, Pt or Au with oxygen or a halogen, the gap in r²SCAN+rVV10 was typically 30 to 50% narrower than HSE06's, which may itself be too wide."], "structure": {"cell": {"a": 11.065, "b": 3.595, "c": 6.85, "beta": 103.01}, "sites": [["Na", "2a", 0, 0, 0], ["Ir", "2d", 0, 0.5, 0.5], ["Cl", "4i", 0.1179, 0, 0.4157], ["Cl", "4i", 0.3734, 0, 0.1728]], "relaxed_in": "r²SCAN+rVV10", "starting_structure": "a calculated one from the Alexandria database"}, "values": {"sites": {"Na": {"Vzz_1e21_V_per_m2": 1.19, "asymmetry": 0.73, "isotope": "23Na", "quadrupole_coupling_size_MHz": 2.99, "highest_NQR_line_MHz": 1.62}, "Ir": {"Vzz_1e21_V_per_m2": -22.2, "asymmetry": 0.23, "Vzz_axis": "towards a neighbouring Cl", "isotope": "191Ir", "quadrupole_coupling_size_MHz": 438, "highest_NQR_line_MHz": 221}, "Cl1": {"Vzz_1e21_V_per_m2": -20.5, "asymmetry": 0.55, "isotope": "35Cl", "quadrupole_coupling_size_MHz": 40.5, "highest_NQR_line_MHz": 21.2}, "Cl2": {"Vzz_1e21_V_per_m2": 20.7, "asymmetry": 0.18, "isotope": "35Cl", "quadrupole_coupling_size_MHz": 41.0, "highest_NQR_line_MHz": 20.6}}}, "ground_state": {"method": "r²SCAN+rVV10", "program": "dft", "energy_above_hull_meV_per_atom": 48, "magnetic_order": "none"}, "notes_on_the_results": {"notes": ["By Löwdin's projections in the DFT code, Ir's d orbitals hold 7.66 electrons, and dxy + dx²−y² − (dxz + dyz)/2 − dz² is −0.13, with z along the axis of Vzz. These counts move charge from anions to cations, so they compare only between sites with like neighbours, and to about 0.03 electron. A positive imbalance makes Vzz more positive, but uneven p orbitals, which aren't counted, often outweigh it.", "The gradient at Ir is less sure than the known error says."]}, "run_times": {"this_property": ["r²SCAN+rVV10 single point with electric field gradients (6 atoms, 384 k-points): 18 s on 4 vCPUs (Intel Xeon).", "r²SCAN+rVV10 single point (6 atoms, 384 k-points): 12 s on 4 vCPUs (AMD EPYC).", "Together these used 2.0 vCPU-minutes."]}}